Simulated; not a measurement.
{"formula": "InGaAl2O6", "space_group": "C2/c", "property": "phonon spectrum", "method": {"name": "harmonic phonons by finite displacements in r²SCAN", "program": "The DFT code for the forces and phonopy 4.13 for the interpolation, with our own scripts for the force constants and sums", "known_error": "In our tests of r²SCAN on insulators without moments, the highest optical frequency at Γ, without any longitudinal shift, was typically 1.3% from the measured one (91 crystals) and the entropy at 298 K 1.2% (62), with nine in ten within about 6 and 4%, but one soft polar mode was 30% too low."}, "notes": ["The force constants are from frozen waves at 6 distinct wavevectors, on a superlattice that is at least 11 Å across.", "The LO–TO splitting is from Born charges and ε∞ found by perturbation theory with r²SCAN.", "The optical frequencies at Γ are without the shift of the longitudinal modes.", "The sums over the modes are given whether or not the crystal survives to each temperature, and leave out anharmonicity and thermal expansion.", "An instability between the calculated wavevectors could be missed, as could a weak one to a uniform strain.", "The Debye temperature is that of a Debye spectrum with the same mean frequency, and can lie far from the usual one, which rests on the sound waves.", "The dispersion's lines are in the reciprocal axes of the conventional cell, and run from Γ up to the wave that doubles the primitive cell. A point with * is interpolated, which is least sure for the lowest branches, and can make a real mode imaginary. At ζ = 0 the longitudinal modes have their shift for that direction.", "Wavevectors q are in the reciprocal axes of the conventional cell. After ≡ comes the shortest equivalent one.", "The remaining notes are on the crystal's structure and ground state.", "The gap of an oxide of Zn, Cd, In or tetravalent Sn in r²SCAN is often half the real one."], "structure": {"cell": {"a": 8.796, "b": 10.137, "c": 5.746, "beta": 115.26}, "sites": [["In", "4e", 0, 0.1039, 0.25], ["Ga", "4e", 0, 0.8022, 0.25], ["Al", "8f", 0.1332, 0.4234, 0.1808], ["O", "8f", 0.109, 0.252, 0.0839], ["O", "8f", 0.1161, 0.4431, 0.4733], ["O", "8f", 0.1305, 0.073, 0.6706]], "relaxed_in": "r²SCAN", "starting_structure": "a calculated one from the Alexandria database"}, "values": {"has_imaginary_modes": false, "highest_frequency_cm-1": 915, "optical_frequencies_at_gamma_cm-1": [55, 80, 113, 126, 138, 145, 161, 191, 195, 208, 212, 245, 257, 258, 297, 308, 310, 319, 320, 333, 345, 347, 353, 353, 364, 374, 392, 402, 416, 427, 446, 458, 473, 475, 488, 494, 505, 519, 522, 546, 569, 569, 588, 618, 635, 642, 660, 672, 674, 754, 759, 772, 791, 832, 849, 857, 890], "highest_longitudinal_frequency_at_gamma_cm-1": 915, "frequencies_at_zone_boundary_cm-1": {"q = (1, 0, 0) ≡ (0, 1, 0)": [62, 70, 73, 111, 114, 118, 125, 134, 139, 163, 168, 185, 193, 209, 229, 253, 263, 271, 292, 310, 313, 319, 326, 339, 345, 346, 371, 385, 398, 412, 423, 423, 431, 448, 451, 452, 471, 492, 495, 521, 536, 536, 539, 559, 583, 603, 605, 631, 660, 673, 681, 720, 760, 760, 766, 812, 832, 850, 872, 890], "q = (1/2, 1/2, 0)": [64, 67, 89, 92, 111, 111, 124, 137, 139, 152, 174, 193, 203, 226, 238, 246, 263, 273, 290, 306, 309, 319, 327, 340, 344, 353, 373, 380, 393, 398, 406, 430, 437, 455, 461, 470, 478, 499, 507, 511, 526, 530, 547, 567, 585, 594, 615, 646, 660, 665, 678, 700, 757, 762, 789, 796, 832, 850, 877, 890], "q = (1/2, 1/2, 1/2)": [64, 69, 100, 106, 117, 129, 147, 158, 167, 173, 179, 187, 193, 201, 212, 222, 239, 244, 305, 309, 328, 333, 344, 347, 353, 362, 368, 382, 393, 396, 414, 418, 426, 434, 439, 475, 476, 489, 490, 505, 514, 532, 565, 573, 591, 603, 629, 633, 641, 650, 654, 668, 763, 768, 770, 773, 876, 877, 889, 898], "q = (0, 0, 1/2)": [73, 73, 108, 108, 112, 112, 152, 152, 171, 171, 183, 183, 200, 200, 224, 224, 261, 261, 301, 301, 330, 330, 338, 338, 355, 355, 359, 359, 377, 377, 409, 409, 455, 455, 459, 459, 497, 497, 505, 505, 518, 518, 569, 569, 602, 602, 622, 622, 638, 638, 659, 659, 765, 765, 779, 779, 876, 876, 895, 895], "q = (1, 0, 1/2)": [81, 81, 116, 116, 120, 120, 143, 143, 159, 159, 174, 174, 193, 193, 240, 240, 254, 254, 301, 301, 319, 319, 342, 342, 354, 354, 378, 378, 404, 404, 405, 405, 428, 428, 452, 452, 477, 477, 512, 512, 525, 525, 558, 558, 589, 589, 625, 625, 661, 661, 672, 672, 763, 763, 770, 770, 878, 878, 889, 889]}, "dispersion_cm-1": {"(ζ, 0, 0)": {"ζ = 0": [0, 0, 0, 55, 97, 113, 126, 138, 145, 161, 191, 195, 209, 212, 251, 257, 279, 297, 308, 310, 319, 332, 333, 345, 347, 353, 353, 364, 391, 401, 402, 416, 427, 458, 473, 475, 487, 488, 505, 519, 522, 546, 563, 569, 588, 590, 618, 642, 660, 672, 674, 722, 754, 759, 781, 791, 832, 849, 857, 890], "ζ = 1/2*": [67, 78, 78, 90, 111, 115, 123, 125, 138, 162, 175, 196, 199, 227, 237, 250, 264, 280, 292, 296, 310, 315, 327, 332, 342, 351, 377, 386, 389, 399, 415, 432, 443, 449, 461, 471, 482, 498, 504, 513, 517, 539, 553, 560, 592, 605, 609, 636, 662, 666, 680, 722, 756, 763, 766, 806, 832, 849, 866, 890], "ζ = 1": [62, 70, 73, 111, 114, 118, 125, 134, 139, 163, 168, 185, 193, 209, 229, 253, 263, 271, 292, 310, 313, 319, 326, 339, 345, 346, 371, 385, 398, 412, 423, 423, 431, 448, 451, 452, 471, 492, 495, 521, 536, 536, 539, 559, 583, 603, 605, 631, 660, 673, 681, 720, 760, 760, 766, 812, 832, 850, 872, 890]}, "(0, ζ, 0)": {"ζ = 0": [0, 0, 0, 55, 80, 113, 126, 138, 145, 168, 191, 195, 208, 212, 245, 257, 258, 297, 308, 319, 320, 332, 333, 345, 351, 353, 359, 364, 374, 392, 402, 427, 431, 446, 458, 473, 475, 491, 494, 519, 522, 537, 546, 569, 569, 588, 618, 635, 660, 671, 674, 692, 754, 772, 791, 791, 832, 849, 890, 904], "ζ = 1/2*": [41, 63, 72, 83, 97, 115, 123, 133, 134, 151, 182, 193, 209, 211, 232, 256, 271, 275, 300, 312, 320, 325, 333, 343, 344, 349, 369, 372, 388, 402, 408, 433, 433, 439, 457, 470, 473, 486, 496, 504, 534, 539, 545, 570, 574, 591, 607, 647, 656, 667, 678, 703, 755, 768, 782, 799, 832, 850, 889, 891], "ζ = 1": [62, 70, 73, 111, 114, 118, 125, 134, 139, 163, 168, 185, 193, 209, 229, 253, 263, 271, 292, 310, 313, 319, 326, 339, 345, 346, 371, 385, 398, 412, 423, 423, 431, 448, 451, 452, 471, 492, 495, 521, 536, 536, 539, 559, 583, 603, 605, 631, 660, 673, 681, 720, 760, 760, 766, 812, 832, 850, 872, 890]}, "(0, 0, ζ)": {"ζ = 0": [0, 0, 0, 55, 86, 113, 126, 138, 148, 161, 191, 195, 210, 212, 246, 257, 266, 297, 308, 310, 319, 320, 333, 345, 347, 353, 353, 364, 375, 392, 402, 416, 427, 458, 473, 475, 478, 488, 505, 519, 522, 544, 546, 569, 570, 588, 618, 642, 653, 660, 672, 674, 754, 759, 786, 791, 849, 857, 890, 906], "ζ = 1/4*": [56, 61, 72, 85, 109, 117, 128, 138, 159, 164, 184, 188, 200, 223, 233, 240, 247, 297, 304, 311, 316, 323, 333, 344, 348, 357, 358, 361, 372, 382, 402, 426, 446, 453, 468, 472, 482, 486, 511, 513, 515, 535, 548, 572, 577, 602, 619, 639, 646, 656, 661, 662, 757, 765, 775, 792, 858, 873, 886, 906], "ζ = 1/2": [73, 73, 108, 108, 112, 112, 152, 152, 171, 171, 183, 183, 200, 200, 224, 224, 261, 261, 301, 301, 330, 330, 338, 338, 355, 355, 359, 359, 377, 377, 409, 409, 455, 455, 459, 459, 497, 497, 505, 505, 518, 518, 569, 569, 602, 602, 622, 622, 638, 638, 659, 659, 765, 765, 779, 779, 876, 876, 895, 895]}}, "density_of_states": {"bin_width_cm-1": 50, "percent_of_modes": [0, 5, 8, 7, 6, 4, 9, 9, 7, 7, 7, 5, 6, 5, 0, 6, 1, 6, 0]}, "mean_frequency_cm-1": 426, "mean_frequency_by_element_cm-1": {"In": 153, "Ga": 248, "Al": 458, "O": 490}, "debye_temperature_of_the_mean_frequency_K": 817, "widest_gap_cm-1": 31, "branch_groups": [{"branches": 52, "range_cm-1": [0, 723], "kinetic_energy_percent": {"O": 57, "Al": 20, "In": 12, "Ga": 11}}, {"branches": 4, "range_cm-1": [754, 812], "kinetic_energy_percent": {"O": 83, "Al": 14}}, {"branches": 4, "range_cm-1": [832, 915], "kinetic_energy_percent": {"O": 78, "Al": 22}}], "zero_point_energy_meV_per_atom": 79.2, "vibrational_free_energy_meV_per_atom": {"50 K": 79, "100 K": 78, "200 K": 71, "298 K": 57, "600 K": -18, "1000 K": -170}, "vibrational_entropy_J_per_K_mol_atoms": {"50 K": 1.0, "100 K": 3.7, "200 K": 10.2, "298 K": 16.3, "600 K": 30.5, "1000 K": 42.4}, "isochoric_heat_capacity_J_per_K_mol_atoms": {"50 K": 2.2, "100 K": 6.1, "200 K": 13.0, "298 K": 17.4, "600 K": 22.5, "1000 K": 24.0}, "isochoric_specific_heat_at_298_K_J_per_g_K": 0.521, "mean_on_site_force_constant_N_per_m": {"In": 220, "Ga": 372, "Al": 402, "O": 269}, "rms_displacement_along_one_axis_at_298_K_Å": {"In": 0.08, "Ga": 0.071, "Al": 0.066, "O": 0.079}, "rms_displacement_along_one_axis_at_0_K_Å": {"In": 0.036, "Ga": 0.038, "Al": 0.043, "O": 0.054}, "rms_displacement_by_axis_at_298_K_Å": {"In": {"a": 0.102, "b": 0.066, "c": 0.057}, "Ga": {"a": 0.081, "b": 0.068, "c": 0.06}, "Al": {"a": 0.067, "b": 0.068, "c": 0.063}, "O": {"a": 0.079, "b": 0.082, "c": 0.074}}}, "ground_state": {"method": "r²SCAN", "program": "dft", "energy_above_hull_meV_per_atom": 104, "magnetic_order": "none"}, "notes_on_the_results": {"notes": ["The zone's boundary is listed only where a wave doubles the cell. The softest mode there has 62% of its kinetic energy on In and 25% on O."]}, "run_times": {"this_property": ["r²SCAN single point (20 atoms, 96 k-points): 24 s on 4 vCPUs (AMD EPYC).", "r²SCAN single point, 140 runs: from 11 s (20 atoms, 96 k-points) to 33 s (40 atoms, 48 k-points) on 16 vCPUs (AMD EPYC), summing to 54 min.", "r²SCAN DFPT permittivity and Born charges with their ground state (20 atoms, 75 k-points, further k-points of its own for the field's response): 4 s on one H100 GPU.", "phonopy, phonon spectrum and thermal properties from given force constants (20 atoms): 19 s on 4 vCPUs (Intel Xeon).", "phonopy, phonon density of states from given force constants (20 atoms): 8 s on 4 vCPUs (Intel Xeon).", "phonopy, phonon dispersion from given force constants (20 atoms): 2 s on 4 vCPUs (Intel Xeon).", "Together these used 14 vCPU-hours and 4 s of an H100."]}}